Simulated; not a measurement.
{"formula": "CsBiMgI6", "space_group": "P312", "property": "orbital make-up of the electronic states", "method": {"name": "r²SCAN+rVV10, with Löwdin's projections of the states", "program": "our DFT code", "known_error": "In our tests on 61 crystals, our DFT code and VASP agreed within 0.05 eV on a centre and 1 point on a share nine times in ten, but another choice of orbitals often changes a share by 10 to 60% of itself, and typically moves a centre by 0.1 eV, or by 0.3 for an early metal's d and 0.7 for a metal's p."}, "notes": ["Our DFT code projects the states on free atoms' orbitals, made orthogonal by Löwdin's method, and our own script averages over energy, so counts and shares are approximate.", "A shell's centre is the mean energy of the middle 80% of its filled states, over all its element's atoms, and its marks are the means around their 10% and 90% points. Its count includes its share of the bonds, so a formally empty shell has one too.", "Energies are from the valence-band top, and states are counted down to −17 eV. A shell may have gaps between its marks, so its centre is a mean and needn't be a level. Weight in a distant band can pull a mark far out, and the centre too.", "The shares of the highest filled and the lowest empty state are means over any states that are degenerate with them. Those within 0.3 eV can differ, since a flatter band nearby can outweigh that state.", "The rest of the states lies in shells that aren't named, such as most elements' outer s, or in no orbital, as between the atoms. Most metals' empty p shells aren't projected on, so their neighbours' counts and shares take in part of that weight.", "The empty d shell of Cs isn't projected on, so the other atoms' shares take in part of that weight.", "These states are calculated without spin–orbit coupling, which would split Bi 6p, Cs 5p and I 5p.", "The remaining notes are on the crystal's structure and ground state.", "Without spin–orbit coupling, the gap in r²SCAN+rVV10 of a compound of Pb, Bi or Po can be far wider than the real one, as it is in PbTe and Bi₂Te₃.", "With spin–orbit coupling a gap in r²SCAN+rVV10 is usually too narrow, so it needn't be nearer the real one than the gap without."], "values": {"filled_shells": {"Cs 5p": {"electrons_per_atom": 6.0, "centre_eV": -7.27, "lower_mark_eV": -7.3, "upper_mark_eV": -7.2}, "Bi 6s": {"electrons_per_atom": 2.0, "centre_eV": -9.85, "lower_mark_eV": -12.3, "upper_mark_eV": -3.8}, "Bi 6p": {"electrons_per_atom": 2.3, "centre_eV": null, "lower_mark_eV": null, "upper_mark_eV": -1.9}, "I 5p": {"electrons_per_atom": 5.5, "centre_eV": -1.11, "lower_mark_eV": -2.9, "upper_mark_eV": -0.2}}, "shares_within_0.3_eV_of_the_valence_band_top_percent": {"I 5p": 96, "Bi 6s": 3, "the rest": 1}, "shares_within_0.3_eV_of_the_conduction_band_bottom_percent": {"Bi 6p": 56, "I 5p": 32, "the rest": 12}, "shares_of_the_highest_filled_state_percent": {"I 5p": 92, "Bi 6s": 7, "the rest": 1}, "shares_of_the_lowest_empty_state_percent": {"Bi 6p": 56, "I 5p": 31, "the rest": 14}}, "structure": {"cell": {"a": 7.677, "c": 8.537}, "sites": [["Cs", "1a", 0, 0, 0], ["Bi", "1d", "1/3", "2/3", 0.5], ["Mg", "1f", "2/3", "1/3", 0.5], ["I", "6l", 0.3716, 0.0158, 0.2968]], "relaxed_in": "r²SCAN+rVV10", "starting_structure": "a calculated one from the Alexandria database"}, "ground_state": {"method": "r²SCAN+rVV10", "program": "our DFT code", "energy_above_hull_meV_per_atom": 57, "magnetic_order": "none"}, "notes_on_the_results": {"notes": ["Part of Bi 6p lies far down, among the s bands, which pull its lower mark down to −9.8 eV, and can pull its centre too, which comes out at −3.30 eV, so neither is given as a value.", "The highest energy at which Cs 5p holds most of the states is −7.21 eV, and the next band begins 4.15 eV above that."]}, "run_times": {"this_property": ["Our DFT code, r²SCAN+rVV10 single point with density of states (9 atoms, 48 k-points, 567-point k-mesh for the density of states): 27 s on 16 vCPUs (Intel Xeon)."]}}